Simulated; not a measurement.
{"formula": "Tb3WO6(BO3)", "space_group": "P6_3", "property": "point defect", "of": {"defect": "interstitial H"}, "method": {"name": "r²SCAN supercell at one k-point, searched from several starting structures in PBEsol, corrected for its size, and set against HSE06's band edges", "program": "VASP 6.6.1, with our DFT code for the band edges and the permittivity, and pydefect 0.10.1 for the correction"}, "notes": ["Charges from +1 to −1 were calculated, in a supercell of 84 atoms whose images lie 10.0 Å apart. There, at one mean-value k-point, away from Γ, VASP relaxed eleven defect structures with PBEsol, and then, with r²SCAN, the best at each charge that the defect held. A relaxation stops, often at its first step in the second functional, once it is predicted to gain under 4 meV more in the first or 8 meV in the second, and that gain is counted. One that runs out of steps may have up to 50 meV left. The size correction (after Kumagai and Oba) uses a static permittivity of 14.2 to 15.8 by axis.", "The competing phases have Tb only as trivalent, so a real phase with another valence could raise the defect's least cost.", "Only its likeliest places were calculated, so a lower one may have been missed. Only the nearest neighbours are listed, so longer bonds may be left out. In such a compound of W, HSE06's gap may be too wide as well as too narrow, and the levels' depths err with it. The edges' error also passes into the formation energies of charged states, and of those with a shallow or localised carrier.", "The remaining notes are on the crystal's structure and ground state.", "Tb is calculated as trivalent, with its 4f electrons held in the core, so their moment and levels are left out. Its PAW file is pslibrary's, regenerated with an added f projector that was set by agreement with VASP.", "Tb's filled 4f level can really lie above the anions' bands, and narrow the gap greatly.", "The gap in r²SCAN is usually too narrow, unless a real 4f level lies inside it.", "The ground state's values with spin–orbit coupling are our DFT code's without it, plus the changes that VASP finds in r²SCAN, since our DFT code can't add it with our PAW files that hold 4f electrons in the core."], "caution": "Some of these results are doubtful; see the notes after them.", "values": {"host_band_gap_eV": 4.86, "stable_charges": [1, 0, -1], "transition_levels": [{"charges": "+1/0", "above_valence_band_eV": 3.64, "below_conduction_band_eV": 1.22, "kind": "electron localised at the defect"}, {"charges": "0/-1", "above_valence_band_eV": null, "below_conduction_band_eV": null}], "formation_energy_with_fermi_level_at_valence_band_top_eV": {"+1": -2.23, "0": 1.41, "-1": 5.76}, "formation_energy_with_fermi_level_in_mid_gap_eV": 0.2, "growth_for_these_energies": {"favours_the_defect": "most", "chemical_potentials_from_elements_at_0_K_eV": {"H": -0.71}, "in_equilibrium_with": ["H₂ gas at 1000 K and 1 bar"]}, "unpaired_electrons": {"+1": 0, "0": 1, "-1": 0}, "capture_of_a_carrier": {"charge_before": 0, "captures": "hole", "zero_phonon_line_eV": 3.64, "relaxation_energy_eV": 0.92, "mean_phonon_energy_meV": 84, "huang_rhys_factor": 11.0, "classical_barrier_to_nonradiative_capture_eV": 2.0, "emission_peak_if_radiative_eV": 2.72, "emission_width_at_300_K_eV": 0.68}}, "structure": {"cell": {"a": 8.478, "c": 5.363}, "sites": [["Tb", "6c", 0.0833, 0.358, 0], ["W", "2b", "1/3", "2/3", 0.458], ["B", "2a", 0, 0, 0.3368], ["O", "6c", 0.0523, 0.181, 0.3462], ["O", "6c", 0.1337, 0.619, 0.2245], ["O", "6c", 0.1977, 0.7315, 0.6653]], "relaxed_in": "r²SCAN", "starting_structure": "a calculated one from the Materials Project"}, "ground_state": {"method": "r²SCAN", "program": "our DFT code", "energy_above_hull_meV_per_atom": 3, "magnetic_order_without_4f_moments": "none"}, "notes_on_the_results": {"notes": ["Aligned by the mean electrostatic potential, HSE06's valence-band top lies 0.74 eV below r²SCAN's, and its conduction-band bottom 0.40 eV above r²SCAN's, whose gap is 3.72 eV with the supercell's settings. These values leave out spin–orbit coupling, which narrows the ground state's gap by 0.06 eV. The 4f electrons of Tb are held in the core, so any band edge, level or trapping that they would bring is left out. Unless it is said below, a deep level stays put while those edges move, so its depth changes by that edge's shift.", "At the level (+1/0) the electron is localised on a single W (one with 6 O neighbours). Its energy is taken from the orbital that it fills, in the distorted cell with that orbital empty, since r²SCAN would spread it out, and moves with the conduction-band bottom from r²SCAN to HSE06. The level (0/−1) isn't settled, since if the localised electron comes out too deep, it comes out too near the conduction band. The crossing (+1/−1) doesn't depend on that, and lies 4.00 eV above the valence-band top.", "At a charge of +1, it has 1 O at 1.01 Å. At a charge of −1, it has 1 W at 1.71 Å. At a charge of 0 the defect has the localised electron. 70% of its orbital is on one W, with 13% in all on two O nearby. The W's 6 bonds to O, of 1.85 to 2.08 Å, lengthen by between 0.00 and 0.12 Å.", "At a charge of 0 the defect can capture a hole from the valence-band top, which frees 3.64 eV. The atoms then move, by 2.2 amu^½ Å in mass-weighted distance, and give 0.92 eV to phonons, so the emission peaks at 2.72 eV. Of that relaxation, 0.32 eV is the correction for the cell's size, mostly for the ions' polarisation beyond it. The motion and its forces are only those within the cell. By the forces that set off that motion, the phonons' mean energy is 84 meV, and so the Huang–Rhys factor is 11. That makes the band 0.65 eV wide at half its height in the cold, and 0.68 eV at 300 K. The two states' parabolas cross 2.0 eV up, which is the classical barrier to capture without light. Any error in HSE06's gap passes into these energies. Stiff modes rule the phonons' mean energy, so the Huang–Rhys factor is a lower bound. The hole is taken from its band's edge, though by this method it first traps itself in this crystal, by 0.75 eV, which would lower the zero-phonon line by as much. In our tests in GaN, this method's emission peaks were 0.15 to 0.9 eV too low.", "By this method an electron also traps itself in the perfect crystal, by 0.55 eV, so no more than the rest of its depth binds it to the defect.", "These numbers aren't settled, and are only for information. Counted from the valence-band top, the runs put the level (0/−1) at 4.35 eV.", "H₂ is taken as no richer than at 1000 K and 1 bar, and all else is at 0 K. Steam and hydrogen's other gaseous compounds are counted only as solids at 0 K, so in a crystal that hydrogen reduces easily the true formation energy is higher. With the Fermi level less than 2.23 eV above the valence-band top its energy is below zero, so it would form until it had pushed the Fermi level back."], "on_the_method": {"known_error": "This sort of defect wasn't checked systematically, but donors' levels deeper than 0.1 eV were 0.4 eV from measured ones on average, and anion vacancies' 0.6 eV; formation energies were 0.5 eV off for Schottky and Frenkel pairs, nearly all in halides, and a like calculation of neutral oxygen vacancies was 0.8 eV off."}}, "run_times": {"this_property": ["Our DFT code, r²SCAN single point (28 atoms, 45 k-points): 21 s on 4 vCPUs (AMD EPYC).", "Our DFT code, HSE06 single point with band energies (28 atoms, 36 k-points, bands at 2 k-points): 3.3 min on 16 vCPUs (Intel Xeon).", "Our DFT code, r²SCAN single point with band energies (28 atoms, 96 k-points, bands at 4 k-points): 22 s on 4 vCPUs (Intel Xeon).", "Our DFT code, r²SCAN DFPT Γ-point phonons, permittivity and Born charges with their ground state (28 atoms, 45 k-points): 39 min on 4 vCPUs (AMD EPYC 9R45).", "pydefect, finite-size charge corrections, 16 runs: 2 to 7 s each on 4 vCPUs, summing to 47 s.", "Its runs, timed or not, include those on the perfect crystal, and any on an element, but not those behind its hull of competing phases."]}}